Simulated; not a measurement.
{"formula": "CaMg2AsN", "space_group": "P4/mmm", "property": "Bader charges", "method": {"name": "r²SCAN, with Bader's analysis of the density", "program": "our DFT code", "known_error": "In our tests on over 100 crystals, our DFT code's and VASP's mean charges of an element differed by 0.01 e in the median, and by about 0.3 e at most, in perchlorates, where our DFT code's match a calculation with all the electrons."}, "notes": ["A Bader charge is not an oxidation state: in a salt it's usually smaller, and in an alloy it also counts how the atoms share the space.", "Our own script averages the atoms' charges, and gives any maximum of the density on a bond between two like atoms of a non-metal or metalloid to those atoms."], "caution": "The crystal's structure or ground state is in some doubt; see the notes after the results.", "values": {"mean_charges_e": {"Ca": 1.39, "Mg": 1.64, "As": -2.26, "N": -2.41}, "mean_basin_volumes_Å3": {"Ca": 12.2, "Mg": 6.3, "As": 40.2, "N": 20.4}}, "structure": {"cell": {"a": 4.237, "c": 4.75}, "sites": [["Ca", "1a", 0, 0, 0], ["Mg", "2e", 0, 0.5, 0.5], ["As", "1c", 0.5, 0.5, 0], ["N", "1b", 0, 0, 0.5]], "relaxed_in": "r²SCAN", "starting_structure": "a calculated one from the Alexandria database"}, "ground_state": {"method": "r²SCAN", "program": "our DFT code", "energy_above_hull_meV_per_atom": 92, "magnetic_order": "none"}, "notes_on_the_results": {"notes": ["The remaining notes are on the crystal's structure and ground state.", "In r²SCAN, a gap as narrow as this crystal's is often half the real one, or less."]}, "run_times": {"this_property": ["Our DFT code, r²SCAN single point with Bader charges (5 atoms, 490 k-points): 6 s on 4 vCPUs (AMD EPYC)."]}}